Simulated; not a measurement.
{"formula": "C10H16N4O8P2", "space_group": "P-1", "property": "spin–orbit splittings at the band edges", "method": {"name": "r²SCAN with spin–orbit coupling", "program": "dft", "known_error": "In our tests on 11 semiconductors with no atom heavier than tellurium, r²SCAN's split-off energies were typically 5% under the measured ones (in Carrier and Wei, arXiv:cond-mat/0403409), while its gaps are usually too narrow, and its spin splittings have had only one test against measurement (Sakano et al., arXiv:1205.3005)."}, "notes": ["The bands, and so the gap, were made self-consistent with spin–orbit coupling, with no atom moved.", "The crystal has an inversion, which with time reversal keeps every level twofold, so no band's spins are split.", "Coordinates of k are in the reciprocal axes of the conventional cell.", "The remaining notes are on the crystal's structure and ground state.", "In a crystal of molecules, the gap in r²SCAN+rVV10 was typically 35 to 45% narrower than by G₀W₀ in our tests."], "structure": {"cell": {"a": 8.599, "b": 8.517, "c": 10.225, "alpha": 73.33, "beta": 84.77, "gamma": 85.35}, "sites": [["C", "2i", 0, 0.3, 0.2995], ["C", "2i", 0.0915, 0.5739, 0.6639], ["C", "2i", 0.094, 0.1736, 0.5361], ["C", "2i", 0.1013, 0.1883, 0.3965], ["C", "2i", 0.1033, 0.636, 0.91], ["C", "2i", 0.1926, 0.4774, 0.7555], ["C", "2i", 0.1895, 0.0592, 0.6204], ["C", "2i", 0.2004, 0.5115, 0.8793], ["C", "2i", 0.2966, 0.9539, 0.5683], ["C", "2i", 0.3007, 0.9735, 0.427], ["H", "2i", 0.0105, 0.2509, 0.5787], ["H", "2i", 0.0411, 0.1187, 0.9097], ["H", "2i", 0.0856, 0.5521, 0.5655], ["H", "2i", 0.1071, 0.6639, 1.0069], ["H", "2i", 0.1832, 0.0489, 0.7287], ["H", "2i", 0.182, 0.7155, 0.2437], ["H", "2i", 0.2169, 0.0972, 0.2466], ["H", "2i", 0.2658, 0.3789, 0.7313], ["H", "2i", 0.2949, 0.2967, 0.0097], ["H", "2i", 0.3256, 0.4661, 0.055], ["H", "2i", 0.3776, 0.9005, 0.3746], ["H", "2i", 0.3808, 0.8319, 0.7512], ["H", "2i", 0.4266, 0.4297, 0.9154], ["H", "2i", 0.4735, 0.9145, 0.9265], ["H", "2i", 0.4633, 0.3562, 0.5733], ["H", "2i", 0.4666, 0.7618, 0.615], ["P", "2i", 0.2478, 0.986, 0.0226], ["P", "2i", 0.3778, 0.5444, 0.3184], ["O", "2i", 0.1331, 0.87, 0.1146], ["O", "2i", 0.1576, 0.125, 0.9155], ["O", "2i", 0.205, 0.6229, 0.3265], ["O", "2i", 0.3459, 0.0704, 0.0954], ["O", "2i", 0.3593, 0.8892, 0.9373], ["O", "2i", 0.3902, 0.3911, 0.4363], ["O", "2i", 0.4156, 0.5214, 0.1772], ["O", "2i", 0.4884, 0.6765, 0.3348], ["N", "2i", 0.0033, 0.7281, 0.8229], ["N", "2i", 0.2054, 0.0867, 0.3499], ["N", "2i", 0.315, 0.4203, 0.9718], ["N", "2i", 0.3899, 0.8408, 0.6502]], "relaxed_in": "r²SCAN+rVV10", "starting_structure": "a measured one from the Crystallography Open Database"}, "values": {"r²SCAN_gap_without_the_coupling_eV": 2.23, "r²SCAN_gap_with_the_coupling_eV": 2.23, "valence_top_at": "zone-boundary point k = (0, 0, 0.5)", "conduction_bottom_at": "near k = (−0.42, 0.08, 0.33)", "valence_spin_splitting_meV": 0, "valence_spin_splitting_coefficient_α_eV_Å": 0, "conduction_spin_splitting_meV": 0, "conduction_spin_splitting_coefficient_α_eV_Å": 0}, "ground_state": {"method": "r²SCAN+rVV10", "program": "dft", "energy_above_hull_meV_per_atom": 142, "magnetic_order": "none"}, "notes_on_the_results": {"notes": ["Without the coupling, neither edge is a threefold level that lies clear of the other bands, so no split-off energy is given."]}, "run_times": {"this_property": ["r²SCAN single point, 2 runs (80 atoms): 13 s (18 k-points) and 46 s (72 k-points) on 16 vCPUs (Intel Xeon).", "r²SCAN single point with band energies, 2 runs (80 atoms, 18 k-points): 46 s (bands at 46 k-points) and 72 s (bands at 70 k-points) on 16 vCPUs (Intel Xeon).", "r²SCAN+SOC single point with band energies (80 atoms, 18 k-points, with a search for the band edges over many further k-points): 77 s on 16 vCPUs (Intel Xeon).", "Together these used 68 vCPU-minutes."]}}